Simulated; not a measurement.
{"fragment": "SiH3SiHSiH3", "formula": "Si3H7", "covered_by": "CO*, 12 in the cell, or 9.7 a nm²", "face": "tetragonal MoSi₂(112)", "about": "Part of a network of reactions for the thermal atomic layer deposition of MoSi2 on itself. The slab was cut from the crystal at rev-vdW-DF2's lattice (a = 3.215, c = 7.867 Å), and is 8.3 Å thick, with its lowest 57% of atoms held and Si outermost. In rev-vdW-DF2 it had the lowest surface energy of 19 endings of 9 low-index faces that aren't polar, each in its smallest cell, at chemical potentials midway between those of the film's equilibria with its two neighbouring solids. In rev-vdW-DF2's tests of this slab with Cl, CO and an adatom, a finer k-mesh than the energies' moved an energy of adsorption by up to 0.02 eV (1.8%), a wider cell (where the site was the same) by 0.03 eV (2.3%), and more held layers by 0.09 eV (7.4%), where the percentages are of those energies' mean size. Its outer atoms shift off their symmetric places, in patterns that lie within 0.02 eV a cell of one another. The film is taken to be this form of the crystal, though it may grow in another, or be amorphous.", "method": "Plane-wave PAW DFT in our DFT code. rev-vdW-DF2 made the structures and vibrations, from starts that learned potentials proposed, and r²SCAN+rVV10, optB88-vdW and RPBE are single points on those structures. optB88-vdW is close kin to rev-vdW-DF2, so their agreement shows little. RPBE has no dispersion, so it binds large fragments too weakly, to the slab and to each other. A star marks what is adsorbed. Energies are electronic, with no zero-point energy unless they say so. PET-MAD ran with D3 dispersion. The slab is Mo24Si60, with its lowest 48 atoms held, in a cell of 1.24 nm² by 27.5 Å, with a dipole correction. Its k-mesh is 2×2 shifted for structures and 3×3 for energies, which are extrapolated from a Gaussian smearing of 0.2 eV. Each energy had a search for lower electronic states. rev-vdW-DF2's also tested for a magnet, and the other methods have spin only where it found one. In a bond or a structure the slab's atoms are marked (s) and the layer's (l), and z is from the slab's highest atom under the layer alone. Atoms count as bonded within 1.22 times the sum of their covalent radii plus 0.1 Å, and hollows of different stacking aren't told apart. Wavenumbers are with the slab held still, so by the reduced mass the stretch of a bond to one of its atoms is too low, by up to about half where that atom is much the lighter. The layer is held still too, so the stretch of a heavy atom's bond to one of its light atoms can be several times too low. The layer's copies are spectators, and whatever the equation names is added to them. Every structure has that same count, which stay whole on the slab but are arranged anew, and its energy is taken against the layer alone, as its own search arranged it, which needn't be the lowest way. What is added can squeeze the spectators into the rest of a small cell, which can cost more than on a wide face at this coverage. Only a metal atom that is added, bare or in a complex, may bond to spectators, and not if one of its ligands is their like. Any other bond to one counts as another species, and so as another step. Whether such a layer would form, or last at a process's temperature, isn't tested here.", "the_layer_alone_in_rev-vdW-DF2": {"copies_by_their_bonds": {"C to 2 Si": 5, "C to 1 Mo": 3, "C to 1 Mo and 1 Si": 2, "C to 2 Si; O to 1 Si": 1, "C to 1 Si": 1}, "it_rebuilds_the_face": "It moves atoms of the slab by up to about 1.7 Å."}, "known_errors": ["Against 9 binding energies of H, O and small molecules on Ru, Rh and Ir, derived from measurements, the mean absolute error was 0.33 eV (29% of the mean size) in rev-vdW-DF2, 0.49 (43%) in r²SCAN+rVV10, 0.33 (29%) in optB88-vdW and 0.29 (25%) in RPBE. In rev-vdW-DF2, all of them were too strong. RPBE's error is mostly that of NH₃ and two alkanes, which it binds too weakly or not at all. In rev-vdW-DF2, 7 differences between them of over 0.2 eV (0.61 on average) were 25% off, and 100% had the right sign. So rev-vdW-DF2 missed our pass mark (0.2 eV and 25%, with differences under 50% off and 85% right in sign). Trends between faces are barely tested. No measured case had a halogen, a precursor or a large ligand, or was on Mo or a compound.", "That check is of clean faces. Among spectators only two values were checked, water's binding among O on Ru and CO's barrier to burning among O on Rh (with 0.44 of a layer, against the measured 0.5), and the mean absolute error was 0.18 eV (20% of the mean size) in rev-vdW-DF2, 0.33 (37%) in r²SCAN+rVV10, 0.18 (21%) in optB88-vdW and 0.27 (30%) in RPBE. These are too few for a pass.", "A lower arrangement may exist. A fragment that is no step's reactant has seldom had such a start.", "Of 161 random states and tops on covered faces, a search twice as long from another seed found one lower by over 0.1 eV for 29 (18%), by 1.12 eV at most, and only a higher one for 25. It found one for 1 of the 2 that had none.", "In 14 random cases with no spin in the narrower cells, VASP's r²SCAN+rVV10 gave the saddles' heights over their two ends within 0.008 eV of this program's on average (1.0% of their mean size), and 0.04 eV at worst."], "search": "The learned potential PET-MAD relaxed 124 starts, and then 64 changes to the lowest. Some were set aside, as two spectators came within bonding distance (32 starts); it bonded to a spectator (27 starts); a spectator rose out of contact with the slab (4 starts); one of the slab's atoms left its site (2 starts); it broke up (1 start). Another learned potential relaxed the lowest again. DFT relaxed 2 of the proposed structures.", "reaction": "3 SiH4(g) → SiH3SiHSiH3* + 2.5 H2(g)", "its_energy_eV": {"covered": {"r²SCAN+rVV10": -0.54, "optB88-vdW": -0.7, "RPBE": 0.1, "signs": "differ, but only by RPBE's"}, "clean": {"rev-vdW-DF2": -1.08, "r²SCAN+rVV10": -1.09, "optB88-vdW": -1.12, "RPBE": -0.27}}, "rise_from_the_clean_face_eV": {"r²SCAN+rVV10": 0.55, "optB88-vdW": 0.42, "RPBE": 0.38, "signs": "agree"}, "in_rev-vdW-DF2": {"bonded": "Si to 1 Si", "bonded_on_the_clean_face": "Si to 1 Si", "bonds_to_the_slab_Å": {"Si5–Si(s)": [2.38]}, "own_bonds_Å": {"Si1–H2": 1.49, "Si1–H3": 1.49, "Si1–H4": 1.5, "Si1–Si5": 2.35, "Si5–H6": 1.51, "Si5–Si7": 2.35, "Si7–H8": 1.49, "Si7–H9": 1.49, "Si7–H10": 1.49}, "bader_charge_e": 0.33, "bader_charges_e": {"Si1": 2.11, "Si5": 0.58, "Si7": 2.04}, "work_function_eV": {"the_layer_alone": 5.54, "with_it": 5.34}, "wavenumbers_cm-1": "38 50 67 95 109 126 201 206 214 396 426 433 491 502 546 647 685 822 849 907 916 918 921 2079 2135 2149 2167 2182 2185 2203", "to_the_nearest_spectators_Å": ["H10–O(l) 2.94", "H10–O(l) 2.94", "H6–O(l) 2.98"], "structure_Å": "Si1 0.00 0.00 4.21; H2 -1.29 0.74 4.18; H3 1.14 0.83 3.73; H4 0.28 -0.44 5.61; Si5 -0.12 -2.03 3.04; H6 1.24 -2.67 3.18; Si7 -1.63 -3.57 3.97; H8 -1.06 -3.95 5.30; H9 -2.98 -2.99 4.15; H10 -1.70 -4.80 3.11; Si(s) -0.06 -2.09 0.67; O(l) -4.12 -6.31 2.42; O(l) -1.20 -7.04 1.28; O(l) 3.80 -1.34 2.42"}, "notes_on_the_results": {"doubts": ["SiH3SiHSiH3*, with the layer, moves an atom of the slab by about 1.96 Å, so it doesn't simply lie on the face as that was cut."]}, "run_times": ["a search for a fragment's layers with the learned potential PET-MAD (128 atoms): 5,764 s on 16 vCPUs (AMD EPYC).", "anneals by molecular dynamics, and relaxations with a learned potential, and not DFT (108 atoms): 107 s on one shared H100.", "relaxations with a learned potential, and not DFT, 2 runs (108 to 118 atoms): 2 to 4 s each on one shared H100.", "rev-vdW-DF2 relaxation of a slab in our DFT code, 7 runs (108 to 118 atoms): 135 to 278 s each on 16 vCPUs (AMD EPYC).", "rev-vdW-DF2 single point on a slab in our DFT code, with a search for lower electronic states, 6 runs (108 to 118 atoms): 24 to 604 s each on 16 vCPUs (AMD EPYC, Intel Xeon).", "a search for a fragment's poses with the learned potential PET-MAD (94 atoms): 587 s on 16 vCPUs (AMD EPYC).", "a search for a fragment's poses among spectators with the learned potential PET-MAD (118 atoms): 873 s on 16 vCPUs (Intel Xeon).", "r²SCAN+rVV10 single point on a slab in our DFT code, with a search for lower electronic states, 3 runs (108 to 118 atoms): 128 to 275 s each on 16 vCPUs (AMD EPYC, Intel Xeon).", "optB88-vdW single point on a slab in our DFT code, with a search for lower electronic states, 3 runs (108 to 118 atoms): 40 to 88 s each on 16 vCPUs (AMD EPYC, Intel Xeon).", "RPBE single point on a slab in our DFT code, with a search for lower electronic states, 3 runs (108 to 118 atoms): 45 to 123 s each on 16 vCPUs (AMD EPYC, Intel Xeon).", "rev-vdW-DF2 force constants of an adsorbate by finite differences in our DFT code, 2 runs (118 atoms): 376 to 406 s each on 16 vCPUs (AMD EPYC)."]}